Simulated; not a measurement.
{"formula": "ScNb5C5", "space_group": "C2/m", "property": "plasma frequency and Fermi velocity", "method": {"name": "r²SCAN", "program": "The DFT code and BoltzTraP2 26.3.1", "known_error": "In our tests on 28 metals, its plasma frequencies missed the measured ones by 13% in the median and were mostly too high, most of all in the magnets Fe and FeSn, at 1.7 and 2.6 times the measured."}, "notes": ["BoltzTraP2 interpolated the bands from 3172 irreducible k-points. The sums over the Fermi surface are at 300 K, without spin–orbit coupling. The plasma frequency is Drude's, unscreened. All electrons are taken to have one mean free path λ, which isn't calculated. Correlations that make electrons heavier are left out."], "values": {"plasma_frequency_eV": 3.17, "rms_fermi_velocity_1e5_m_per_s": 3.79, "resistivity_times_mean_free_path_1e-16_ohm_m2": 20.2, "lowest_plasma_frequency_eV": 2.99, "highest_plasma_frequency_eV": 3.47, "resistivity_times_mean_free_path_along_best_axis_1e-16_ohm_m2": 17.0, "resistivity_times_mean_free_path_along_worst_axis_1e-16_ohm_m2": 22.8}, "structure": {"cell": {"a": 9.977, "b": 4.514, "c": 6.319, "beta": 108.59}, "sites": [["Sc", "2a", 0, 0, 0], ["Nb", "2c", 0, 0, 0.5], ["Nb", "4i", 0.3281, 0, 0.6699], ["Nb", "4i", 0.3298, 0, 0.1581], ["C", "2b", 0, 0.5, 0], ["C", "4i", 0.1679, 0, 0.3396], ["C", "4i", 0.1713, 0, 0.8315]], "relaxed_in": "r²SCAN", "starting_structure": "a calculated one from the Alexandria database"}, "ground_state": {"method": "r²SCAN", "program": "dft", "energy_above_hull_meV_per_atom": 40, "magnetic_order": "none"}, "notes_on_the_results": {"notes": ["The plasma frequency is 3.47 eV at 7° from c, 3.03 along b and 2.99 at 7° from the normal to the bc plane, with a root mean square of 3.17. On their own k-mesh, these sums have 0.33 states per eV and atom at the Fermi level.", "The resistivity times λ is 17.0 × 10⁻¹⁶ Ω m² at 6° from c, 21.6 at 6° from the normal to the bc plane and 22.8 along b, with a harmonic mean of 20.2."]}, "run_times": {"this_property": ["r²SCAN single point with band energies, 8 runs (11 atoms, 336 k-points): from 9 s (bands at 152 k-points) to 32 s (bands at 1,586 k-points) on 16 vCPUs (AMD EPYC), summing to 2.4 min.", "BoltzTraP2, band interpolation and Boltzmann transport, 3 runs (11 atoms, 6 bands): from 4 s (152 irreducible k-points) to 7 s (1,146 irreducible k-points) on 4 vCPUs (AMD EPYC), summing to 15 s.", "BoltzTraP2, band interpolation and Boltzmann transport (11 atoms, 6 bands, 3,172 irreducible k-points): 29 s on 32 vCPUs (AMD EPYC).", "Together these used 54 vCPU-minutes."]}}